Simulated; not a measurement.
{"formula": "AsN", "space_group": "Cm", "property": "band gap under pressure", "method": {"name": "r²SCAN+rVV10, from cells of slightly less and more volume with the shape and atoms relaxed, at 0 K", "program": "dft", "known_error": "In our tests of r²SCAN on nine mostly stiff crystals without moments, the gap's dE/d ln V was on average 1.0 eV from the measured one and its dE/dP 7 meV per GPa, though a soft crystal's error per GPa can be many times that."}, "notes": ["Its molecules, chains or layers are only weakly bound to one another, so the modulus, and any slope per GPa, is rough.", "The remaining notes are on the crystal's structure and ground state.", "The gap in r²SCAN+rVV10 is typically 20 to 30% too narrow, by our tests."], "caution": "Some of these results are doubtful; see the notes after them.", "values": {"gap_slope_with_pressure_meV_per_GPa": -53.6, "gap_slope_with_log_volume_eV": 0.47, "least_direct_gap_slope_with_log_volume_eV": 0.14, "hydrostatic_bulk_modulus_GPa": 8.8}, "structure": {"cell": {"a": 6.187, "b": 3.564, "c": 9.074, "beta": 109.69}, "sites": [["As", "2a", 0, 0, 0], ["As", "2a", 0.4125, 0, 0.1604], ["N", "2a", 0.1305, 0, 0.6334], ["N", "2a", 0.9724, 0, 0.5319]], "relaxed_in": "r²SCAN+rVV10", "starting_structure": "a calculated one from the Alexandria database"}, "ground_state": {"method": "r²SCAN+rVV10", "program": "dft", "energy_above_hull_meV_per_atom": 23, "band_gap_eV": 1.9, "magnetic_order": "none"}, "notes_on_the_results": {"notes": ["With 2% less and more volume (steps of 0.02 in ln V), and the shape and atoms relaxed, the pressure changes by +0.19 and −0.16 GPa, which is a bulk modulus of 8.8 GPa. Each 1% of volume changes a by 0.07%, b by 0.07% and c by 0.79%, and the angles too.", "The r²SCAN+rVV10 gap changes by −9 meV when squeezed and by +10 meV when stretched, so dE/d ln V is 0.47 eV and dE/dP is −53.6 meV per GPa.", "The least direct gap changes by −3 meV when squeezed and by +2 meV when stretched, so its dE/d ln V is 0.14 eV and its dE/dP is −15.4 meV per GPa.", "A slope of under 1 eV in the volume is within the method's error, so even its sign is unsure.", "The remaining notes are on the crystal's structure and ground state.", "The crystal's relaxation began in space group P1 with 4 atoms in the primitive cell, and ended within 0.03 Å of the higher symmetry of space group Cm."]}, "run_times": {"this_property": ["r²SCAN+rVV10 relaxation in a fixed cell, 11 runs (4 atoms, 432 k-points): from 9 s (1 step) to 23 s (6 steps) on 16 vCPUs (AMD EPYC), summing to 3.0 min.", "r²SCAN+rVV10 single point with band energies, 3 runs (4 atoms, 112 k-points, bands at 133 k-points): 11 to 13 s each on 4 vCPUs (AMD EPYC), summing to 36 s.", "Together these used 51 vCPU-minutes."]}}